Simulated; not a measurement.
{"formula": "Ba2Sr3InAl5", "space_group": "P-6m2", "property": "relaxed structure and formation energy", "method": {"name": "r²SCAN", "program": "dft", "known_error": "On alloys and other crystals with few anions or none in our tests, it missed measured formation enthalpies by 0.05 eV per atom and volumes by 1.5% on average. Its competing phases and elements may have used any of our builds. Put on one zero, their energies agreed within 0.13 meV per atom in nine of ten, but about one magnetic run in fifty ended in another state."}, "notes": ["A learned potential took the relaxation's first steps, and DFT finished it. No distortion of lower symmetry was looked for, except any that an order of spins or orbitals brings, so the crystal may be unstable against one.", "The hull is built from a list of measured and predicted phases of these elements, in the same method. Most of those were relaxed by a learned potential and then loosely by DFT, which in a few left the potential's cell as it was.", "The states at the Fermi level are averaged over about 0.1 eV.", "A label such as Sr1 counts that element's sites, in the structure's order.", "Our list of phases has no other structure of this formula, so none was compared."], "values": {"formation_energy_eV_per_atom": -0.353, "energy_above_hull_meV_per_atom": 0, "cohesive_energy_eV_per_atom": 3.06, "band_gap_eV": 0.0, "states_at_fermi_level_per_eV_per_atom": 0.67, "unenhanced_sommerfeld_coefficient_mJ_per_K2_per_mol_of_atoms": 1.57, "density_g_per_cm3": 3.88, "volume_Å3_per_atom": 30.65, "magnetic_order": "none", "list_of_orders": [{"order": "parallel spins", "energy_meV_per_magnetic_atom": -3.5}, {"order": "no moments", "energy_meV_per_magnetic_atom": 0}], "dimensions_of_bonding": 3, "is_polar": false, "nearest_neighbours_Å": {"Al–Al": 2.71, "Sr–Al": 3.43, "Sr–In": 3.43, "Ba–Al": 3.67}, "neighbours": {"Ba": "6 Al (3 at 3.67 and 3 at 3.71 Å), 6 Sr (3 at 3.73 and 3 at 4.07 Å), 3 In at 4.07 Å and 1 Ba at 4.37 Å", "Sr1": "3 In at 3.43 Å, 2 Al at 3.47 Å and 6 Ba at 4.07 Å", "Sr2": "9 Al (3 at 3.43 and 6 at 3.51 Å), 1 In at 3.65 Å, 3 Ba at 3.73 Å and 1 Sr at 3.74 Å", "In": "5 Sr (3 at 3.43 and 2 at 3.65 Å) and 6 Ba at 4.07 Å", "Al1": "3 Al at 2.71 Å, 4 Sr (3 at 3.43 and 1 at 3.47 Å) and 3 Ba at 3.67 Å", "Al2": "6 Al (2 at 2.71, 2 at 2.84 and 2 at 3.10 Å), 4 Sr at 3.51 Å and 2 Ba at 3.71 Å [icosahedron]"}, "lowest_mixture_of_other_formulas": [{"formula": "Sr5InAl5", "space_group": "P-6m2", "share_of_atoms": 0.5, "formation_energy_eV_per_atom": -0.343, "structure_is_from": "OQMD"}, {"formula": "Ba4SrInAl5", "space_group": "P-6m2", "share_of_atoms": 0.5, "formation_energy_eV_per_atom": -0.356, "structure_is_from": "OQMD"}], "energy_above_that_mixture_meV_per_atom": -3}, "structure": {"cell": {"a": 5.942, "c": 11.029}, "sites": [["Ba", "2g", 0, 0, 0.1979], ["Sr", "1c", "1/3", "2/3", 0], ["Sr", "2i", "2/3", "1/3", 0.3305], ["In", "1e", "2/3", "1/3", 0], ["Al", "2h", "1/3", "2/3", 0.3151], ["Al", "3k", 0.1593, 0.8407, 0.5]], "relaxed_in": "r²SCAN", "before_relaxation": {"source": "a calculated one from the Open Quantum Materials Database", "space_group": "P-6m2", "cell": {"a": 5.952, "c": 10.975}, "sites": [["Ba", "2g", 0, 0, 0.1994], ["Sr", "1c", "1/3", "2/3", 0], ["Sr", "2i", "2/3", "1/3", 0.3318], ["In", "1e", "2/3", "1/3", 0], ["Al", "2h", "1/3", "2/3", 0.3139], ["Al", "3k", 0.1582, 0.8418, 0.5]]}}, "notes_on_the_results": {"notes": ["The formation energy is relative to bcc Ba, fcc Sr (ferromagnetic in r²SCAN, unlike the real metal; the moments lower that metal by about 8 meV per Sr atom), tetragonal In and fcc Al.", "The relaxed crystal is itself among the listed phases, one from OQMD.", "This is the lowest state found from five collinear starts. The list's distances and energies, per In, are from rougher runs with fewer k-points, on the structure relaxed from parallel spins. With the two compared states relaxed and with the full k-points, none of them keeps its moments."]}, "run_times": {"relaxation_and_ground_state": ["The learned potential PET-MAD, first guess at the structure, which DFT may not use (11 atoms): 16 s on 4 vCPUs (AMD EPYC).", "r²SCAN single point, 5 runs (11 atoms): from 11 s (144 k-points, light settings) to 29 s (405 k-points) on 4 vCPUs (AMD EPYC), summing to 1.7 min.", "r²SCAN single point, 5 runs (spin-polarised): from 21 s (22 atoms, 72 k-points, light settings) to 35 s (11 atoms, 405 k-points) on 16 vCPUs (AMD EPYC), summing to 2.3 min.", "r²SCAN relaxation, 2 runs (11 atoms, 196 k-points, spin-polarised, 4 steps): 30 to 35 s each on 16 vCPUs (AMD EPYC).", "r²SCAN single point with band energies (11 atoms, 196 k-points, bands at 84 k-points): 13 s on 16 vCPUs (AMD EPYC).", "Together these used 65 vCPU-minutes."]}}